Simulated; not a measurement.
{"formula": "Co3RuIr12", "space_group": "P4/mmm", "property": "Bader charges", "method": {"name": "r²SCAN, with Bader's analysis of the density", "program": "our DFT code", "known_error": "In our tests on over 100 crystals, our DFT code's and VASP's mean charges of an element differed by 0.01 e in the median, and by about 0.3 e at most, in perchlorates, where our DFT code's match a calculation with all the electrons."}, "notes": ["Sites are numbered by element in the order of the structure's list, and are given only where an element's atoms differ by 0.05 e or more.", "A Bader charge is not an oxidation state: in a salt it's usually smaller, and in an alloy it also counts how the atoms share the space.", "Our own script averages the atoms' charges, and gives any maximum of the density on a bond between two like atoms of a non-metal or metalloid to those atoms.", "Electrons between the atoms, as in an electride, count as an atom's unless the density has a maximum there.", "The values leave out spin–orbit coupling.", "The remaining notes are on the crystal's structure and ground state.", "r²SCAN puts the magnetic metals Cr, Fe and Co too low in energy beside many of their compounds, so one that has been made can seem unstable, most of all where that element is among its competing phases.", "r²SCAN can give a metal moments that are too large, or that the real one lacks, and can choose the wrong order."], "values": {"mean_charges_e": {"Co": 0.62, "Ru": 0.42, "Ir": -0.19}, "charges_of_unlike_sites_e": {"Ir1": -0.22, "Ir2": -0.12, "Ir3": -0.22, "Ir4": -0.21, "Ir5": -0.17}, "mean_basin_volumes_Å3": {"Co": 9.3, "Ru": 12.2, "Ir": 14.9}}, "structure": {"cell": {"a": 3.794, "c": 15.19}, "sites": [["Co", "1a", 0, 0, 0], ["Co", "2g", 0, 0, 0.2457], ["Ru", "1b", 0, 0, 0.5], ["Ir", "1c", 0.5, 0.5, 0], ["Ir", "1d", 0.5, 0.5, 0.5], ["Ir", "2h", 0.5, 0.5, 0.2494], ["Ir", "4i", 0, 0.5, 0.1245], ["Ir", "4i", 0, 0.5, 0.3744]], "relaxed_in": "r²SCAN", "starting_structure": "a calculated one from the Alexandria database"}, "ground_state": {"method": "r²SCAN", "program": "our DFT code", "energy_above_hull_meV_per_atom": 30, "magnetic_order": "antiferromagnetic"}, "run_times": {"this_property": ["Our DFT code, r²SCAN single point with Bader charges (32 atoms, 800 k-points, spin-polarised): 4.8 min on 32 vCPUs (Intel Xeon)."]}}